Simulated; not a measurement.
{"formula": "K2TlCdBr6", "space_group": "P2_1/c", "property": "Bader charges", "method": {"name": "r²SCAN+rVV10, with Bader's analysis of the density", "program": "our DFT code", "known_error": "In our tests on over 100 crystals, our DFT code's and VASP's mean charges of an element differed by 0.01 e in the median, and by about 0.3 e at most, in perchlorates, where our DFT code's match a calculation with all the electrons."}, "notes": ["A Bader charge is not an oxidation state: in a salt it's usually smaller, and in an alloy it also counts how the atoms share the space.", "Our own script averages the atoms' charges, and gives any maximum of the density on a bond between two like atoms of a non-metal or metalloid to those atoms.", "Electrons between the atoms, as in an electride, count as an atom's unless the density has a maximum there.", "The values leave out spin–orbit coupling."], "caution": "The crystal's structure or ground state is in some doubt; see the notes after the results.", "values": {"mean_charges_e": {"K": 0.86, "Tl": 0.88, "Cd": 1.07, "Br": -0.61}, "mean_basin_volumes_Å3": {"K": 22.1, "Tl": 24.2, "Cd": 17.0, "Br": 39.2}}, "structure": {"cell": {"a": 7.401, "b": 7.998, "c": 13.132, "beta": 124.43}, "sites": [["K", "4e", 0.2866, 0.0914, 0.7517], ["Tl", "2a", 0, 0, 0], ["Cd", "2d", 0.5, 0, 0.5], ["Br", "4e", 0.1489, 0.0221, 0.2587], ["Br", "4e", 0.2432, 0.6818, 0.0512], ["Br", "4e", 0.3773, 0.2007, 0.0536]], "relaxed_in": "r²SCAN+rVV10", "starting_structure": "a calculated one from the Alexandria database"}, "ground_state": {"method": "r²SCAN+rVV10", "program": "our DFT code", "energy_above_hull_meV_per_atom": 49, "magnetic_order": "none"}, "notes_on_the_results": {"notes": ["The remaining notes are on the crystal's structure and ground state.", "In our runs, under 1% of the halogen-rich crystals that began from a measured structure were metals without moments. So the real crystal may distort, split its valences or take moments, and have a gap, though HSE06 seldom opened one in such a metal's own structure."]}, "run_times": {"this_property": ["Our DFT code, r²SCAN+rVV10 single point with Bader charges (20 atoms, 150 k-points): 44 s on 16 vCPUs (Intel Xeon)."]}}